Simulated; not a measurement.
{"formula": "Pd2SnO6", "space_group": "C2/m", "property": "band gap", "method": {"name": "HSE06, without phonons or spin–orbit coupling, but for the values that name the coupling", "program": "dft", "known_error": "We have no test on such crystals, and in our tests on nine compounds of Pd, Pt or Ir without moments, none an oxide, fluoride or chloride, HSE06 missed the measured gap by 0.3 eV on average, either way."}, "notes": ["If this gap lies between the filled and the empty d levels of Pd, excitations within that shell can absorb light far below it.", "HSE06's band edges were sought on its k-mesh, at points where the ground state's bands lie at or near their edges, and where its own levels pointed to a narrower gap. So a place that symmetry doesn't fix is usually taken from those bands, and is only rough.", "The change that spin–orbit coupling makes to the gap is from HSE06 made self-consistent with it.", "Coordinates of k are in the reciprocal axes of the conventional cell."], "values": {"band_gap_eV": 2.85, "gap_type": "indirect", "valence_top_at": "near k = (1, 0.12, 0)", "conduction_bottom_at": "near k = (0.03, 0.34, 0.49)", "least_direct_gap_eV": 3.21, "least_direct_gap_at": "Γ", "band_gap_with_spin_orbit_eV": 2.86, "least_direct_gap_with_spin_orbit_eV": 3.21}, "structure": {"cell": {"a": 12.236, "b": 3.11, "c": 5.572, "beta": 93.13}, "sites": [["Pd", "4i", 0.3326, 0, 0.6604], ["Sn", "2a", 0, 0, 0], ["O", "4i", 0.1678, 0, 0.1101], ["O", "4i", 0.1716, 0, 0.5725], ["O", "4i", 0.4937, 0, 0.7544]], "relaxed_in": "r²SCAN+rVV10", "starting_structure": "a calculated one from the Alexandria database"}, "ground_state": {"method": "r²SCAN+rVV10", "program": "dft", "energy_above_hull_meV_per_atom": 102, "band_gap_eV": 1.52, "band_gap_with_spin_orbit_eV": 1.53, "magnetic_order": "none"}, "run_times": {"this_property": ["HSE06 single point with band energies, 2 runs (9 atoms): 6 s (36 k-points, bands at 2 k-points) and 11 s (80 k-points, bands at 3 k-points) on 16 vCPUs (AMD EPYC).", "HSE06+SOC single point with band energies (9 atoms, 36 k-points, bands at 2 k-points): 36 s on 16 vCPUs (AMD EPYC).", "Together these used 14 vCPU-minutes."]}}